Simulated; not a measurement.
{"formula": "Ba3Mg2In7", "space_group": "R-3m", "property": "relaxed structure and formation energy", "method": {"name": "r²SCAN", "program": "dft", "known_error": "On alloys and other crystals with few anions or none in our tests, it missed measured formation enthalpies by 0.05 eV per atom and volumes by 1.5% on average. Its competing phases and elements may have used any of our builds. Put on one zero, their energies agreed within 0.13 meV per atom in nine of ten, but about one magnetic run in fifty ended in another state."}, "notes": ["A learned potential took the relaxation's first steps, and DFT finished it. No distortion of lower symmetry was looked for, except any that an order of spins or orbitals brings, so the crystal may be unstable against one.", "The hull is built from a list of measured and predicted phases of these elements, in the same method. Most of those were relaxed by a learned potential and then loosely by DFT, which in a few left the potential's cell as it was.", "The states at the Fermi level are averaged over about 0.1 eV.", "A label such as Ba1 counts that element's sites, in the structure's order.", "The formation energy is relative to bcc Ba, hcp Mg and tetragonal In.", "Our list of phases has no other structure of this formula, so none was compared."], "structure": {"cell": {"a": 6.43, "c": 29.674}, "sites": [["Ba", "3a", 0, 0, 0], ["Ba", "6c", 0, 0, 0.1418], ["Mg", "6c", 0, 0, 0.3355], ["In", "3b", 0, 0, 0.5], ["In", "18h", 0.1628, 0.8372, 0.2527]], "relaxed_in": "r²SCAN", "before_relaxation": {"source": "a calculated one from the Alexandria database", "space_group": "R-3m", "cell": {"a": 6.441, "c": 30.151}, "sites": [["Ba", "3a", 0, 0, 0], ["Ba", "6c", 0, 0, 0.142], ["Mg", "6c", 0, 0, 0.3352], ["In", "3b", 0, 0, 0.5], ["In", "18h", 0.1633, 0.8367, 0.2526]]}}, "values": {"formation_energy_eV_per_atom": -0.483, "energy_above_hull_meV_per_atom": 60, "cohesive_energy_eV_per_atom": 2.68, "band_gap_eV": 0.0, "states_at_fermi_level_per_eV_per_atom": 0.43, "unenhanced_sommerfeld_coefficient_mJ_per_K2_per_mol_of_atoms": 1.02, "density_g_per_cm3": 5.93, "volume_Å3_per_atom": 29.52, "magnetic_order": "none", "dimensions_of_bonding": 3, "is_polar": false, "nearest_neighbours_Å": {"Mg–In": 3.01, "In–In": 3.14, "Ba–In": 3.69, "Ba–Mg": 3.71}, "neighbours": {"Ba1": "6 Mg at 3.71 Å, 12 In at 4.01 Å and 2 Ba at 4.21 Å", "Ba2": "12 In (6 at 3.69, 3 at 3.76 and 3 at 3.78 Å) and 4 Ba (3 at 3.99 and 1 at 4.21 Å)", "Mg": "6 In (3 at 3.01 and 3 at 3.05 Å), 3 Ba at 3.71 Å and 3 Mg at 3.71 Å", "In1": "6 In at 3.18 Å and 6 Ba at 3.78 Å [icosahedron]", "In2": "2 Mg at 3.01 and 3.05 Å, 5 In (2 at 3.14, 1 at 3.18 and 2 at 3.29 Å) and 5 Ba (2 at 3.69, 1 at 3.76 and 2 at 4.01 Å) [icosahedron]"}, "lowest_mixture_of_other_formulas": [{"formula": "Ba2Mg3In5", "space_group": "P-4m2", "share_of_atoms": 0.417, "formation_energy_eV_per_atom": -0.463, "structure_is_by_analogy": true}, {"formula": "BaIn2", "space_group": "Imma", "share_of_atoms": 0.375, "formation_energy_eV_per_atom": -0.655, "structure_is_from": "the Materials Project"}, {"formula": "BaMgIn3", "space_group": "I-4m2", "share_of_atoms": 0.208, "formation_energy_eV_per_atom": -0.5, "structure_is_from": "the Materials Project"}], "energy_above_that_mixture_meV_per_atom": 60}, "notes_on_the_results": {"notes": ["The relaxed crystal is itself among the listed phases, one from Alexandria.", "No moments survive from a start with parallel spins."]}, "run_times": {"relaxation_and_ground_state": ["The learned potential PET-MAD, first guess at the structure, which DFT may not use (12 atoms): 10 s on 4 vCPUs (AMD EPYC).", "r²SCAN single point, 4 runs (12 atoms): from 9 s (108 k-points, light settings) to 19 s (256 k-points) on 4 vCPUs (AMD EPYC), summing to 56 s.", "r²SCAN relaxation, 2 runs (12 atoms, 4 steps): 7 s (108 k-points) and 11 s (256 k-points) on 16 vCPUs (AMD EPYC).", "r²SCAN single point with band energies (12 atoms, 196 k-points, bands at 90 k-points): 13 s on 16 vCPUs (AMD EPYC).", "Together these used 13 vCPU-minutes."]}}